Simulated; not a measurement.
{"formula": "Ni15IrZn4", "space_group": "P4/mmm", "property": "electric field gradients and quadrupole couplings", "method": {"name": "r²SCAN", "program": "our DFT code", "known_error": "These runs use our DFT code's usual PAW data, as the ground state did."}, "notes": ["The gradients are for atoms at rest. Vzz is the tensor's principal value of largest size. A coupling is the size of eQVzz/h, for the isotope's tabulated quadrupole moment Q (Stone, IAEA, INDC(NDS)-0833, 2021). A site's number counts its element's sites in the structure's order.", "Spin–orbit coupling is left out, which can move the gradients at and beside Ir. In our tests it moved some heavy elements' by next to nothing, and Bi's in Bi₂Se₃ by over half.", "The gradients are those of the magnetic state, whose order, uneven filling of the orbitals or slight distortion can give a site a gradient or an asymmetry that the structure's symmetry forbids. Where it makes a site's atoms differ, the largest is given. An NQR line leaves out the hyperfine field of that order, which would split it.", "The remaining notes are on the crystal's structure and ground state.", "The magnetic orders were compared without spin–orbit coupling, which is strong on Ir, and can change which is lowest.", "r²SCAN can give a metal moments that are too large, or that the real one lacks, and can choose the wrong order."], "caution": "Some of these results are doubtful; see the notes after them.", "values": {"sites": {"Ni1": {"Vzz_1e21_V_per_m2": 0.58, "asymmetry": 0.0, "isotope": "61Ni", "quadrupole_coupling_size_MHz": 2.26, "highest_NQR_line_MHz": 1.13}, "Ni2": {"Vzz_1e21_V_per_m2": -0.55, "asymmetry": 0.9, "isotope": "61Ni", "quadrupole_coupling_size_MHz": 2.16, "highest_NQR_line_MHz": 1.22}, "Ni3": {"Vzz_1e21_V_per_m2": 0.79, "asymmetry": 0.0, "isotope": "61Ni", "quadrupole_coupling_size_MHz": 3.08, "highest_NQR_line_MHz": 1.54}, "Ni4": {"Vzz_1e21_V_per_m2": -0.17, "asymmetry": 0.0, "isotope": "61Ni", "quadrupole_coupling_size_MHz": 0.68, "highest_NQR_line_MHz": 0.34}, "Ni5": {"Vzz_1e21_V_per_m2": 0.38, "asymmetry": 0.1, "isotope": "61Ni", "quadrupole_coupling_size_MHz": 1.5, "highest_NQR_line_MHz": 0.752}, "Ni6": {"Vzz_1e21_V_per_m2": 0.26, "asymmetry": 0.2, "isotope": "61Ni", "quadrupole_coupling_size_MHz": 1.04, "highest_NQR_line_MHz": 0.522}, "Ir": {"Vzz_1e21_V_per_m2": -2.9, "asymmetry": 0.0, "Vzz_axis": "along c", "isotope": "191Ir", "quadrupole_coupling_size_MHz": 57.3, "highest_NQR_line_MHz": 28.6}, "Zn1": {"Vzz_1e21_V_per_m2": 0.3, "asymmetry": 0.0, "isotope": "67Zn", "quadrupole_coupling_size_MHz": 0.897, "highest_NQR_line_MHz": 0.269}, "Zn2": {"Vzz_1e21_V_per_m2": 0.1, "asymmetry": 0.0, "isotope": "67Zn", "quadrupole_coupling_size_MHz": 0.282, "highest_NQR_line_MHz": 0.085}}}, "structure": {"cell": {"a": 3.558, "c": 17.579}, "sites": [["Ni", "1a", 0, 0, 0], ["Ni", "2e", 0, 0.5, 0.5], ["Ni", "2g", 0, 0, 0.2015], ["Ni", "2g", 0, 0, 0.4006], ["Ni", "4i", 0, 0.5, 0.1019], ["Ni", "4i", 0, 0.5, 0.3014], ["Ir", "1c", 0.5, 0.5, 0], ["Zn", "2h", 0.5, 0.5, 0.2033], ["Zn", "2h", 0.5, 0.5, 0.4008]], "relaxed_in": "r²SCAN", "starting_structure": "a calculated one from the Alexandria database"}, "ground_state": {"method": "r²SCAN", "program": "our DFT code", "energy_above_hull_meV_per_atom": 15, "magnetic_order": "ferromagnetic"}, "notes_on_the_results": {"notes": ["By Löwdin's projections in our DFT code, Ir's d orbitals hold 8.10 electrons, and dxy + dx²−y² − (dxz + dyz)/2 − dz² is −0.02, with z along the axis of Vzz. These counts move charge from anions to cations, so they compare only between sites with like neighbours, and to about 0.03 electron. A positive imbalance makes Vzz more positive, but uneven p orbitals, which aren't counted, often outweigh it.", "The gradient at Ir is less sure than the known error says.", "The gradient at Ni1, Ni2, Ni3, Ni4, Ni5 and Ni6 is less sure than the known error says. In our repeats of gradients over 0.3 × 10²¹ V/m² that passed our other checks, our DFT code's and VASP's sizes differed by over a quarter at 17 of 48 sites of Ni, against 4% of the sites of most other elements.", "At Ni1, Ni2, Ni3, Ni4, Ni5, Ni6, Zn1 and Zn2, a coarser mesh of k-points may change the gradient by up to a quarter, or by 0.04 × 10²¹ V/m² where it is small.", "Where the asymmetry is near 1, Vzz's sign and axis say little."]}, "run_times": {"this_property": ["Our DFT code, r²SCAN single point with electric field gradients (20 atoms, 900 k-points, spin-polarised): 3.0 min on 16 vCPUs (Intel Xeon).", "Our DFT code, r²SCAN single point with electric field gradients on a coarser k-mesh as a check (20 atoms, 392 k-points, spin-polarised): 3.2 min on 4 vCPUs (Intel Xeon).", "Our DFT code, r²SCAN single point (20 atoms, 1,014 k-points, spin-polarised): 6.7 min on 16 vCPUs (Intel Xeon).", "Together these used 2.8 vCPU-hours."]}}